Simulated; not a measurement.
{"formula": "Sr2Al2GeO7", "space_group": "P2_1", "property": "lattice thermal conductivity", "of": {"temperature_K": 600}, "method": {"name": "the phonons' Boltzmann equation with three-phonon, four-phonon and isotope scattering, and wave-like tunnelling between branches, on forces from r²SCAN", "program": "The DFT code, phono3py 4.13 and FourPhonon 1.3, with our own scripts for the force constants", "known_error": "In our test of r²SCAN near 300 K on 7 crystals with such strongly damped phonons, it was typically a factor of 1.4 from the measured value, and mostly too low."}, "notes": ["The crystal is taken as perfectly ordered, and any mixing of its elements on one kind of site, as in a solid solution, would usually lower the conductivity, and greatly if their masses differ widely.", "The conductivity is a mean over directions, for the perfect lattice as it is at 0 K, whether or not that survives to this temperature.", "The force constants were fitted to the forces in 142 randomly displaced supercells, with Born charges found by perturbation theory with r²SCAN.", "The strongest bonds set the cubic forces' share, which says little of a loosely held atom.", "The carriers' medians are weighted by the heat that each mode carries, and that of the free path needn't be the product of the other two. These medians follow whichever modes still carry the heat, so more scattering can raise them.", "Branches are counted from the lowest at each wavevector.", "The phonons' mesh has 225 wavevectors, and a listed mode's share of the heat is that of all its equivalent wavevectors together. The modes nearest Γ also stand for the longer waves that the mesh misses, so their shares, and those of the lowest frequencies, depend on the mesh. The four-phonon rates are sampled at random, so the lifetime and share of a mode that is scattered mostly that way can be far off.", "Tunnelling between branches is in the conductivity, and is left out of the shares of the heat and of the medians.", "An element's sites are numbered in the order in which the structure lists them.", "Wavevectors q are in the reciprocal axes of the conventional cell.", "The remaining notes are on the crystal's structure and ground state.", "The gap in r²SCAN is typically 20 to 30% too narrow, by our tests."], "caution": "Some of these results are doubtful; see the notes after them.", "structure": {"cell": {"a": 5.337, "b": 7.921, "c": 7.93, "beta": 90.72}, "sites": [["Sr", "2a", 0.0058, 0, 0.3988], ["Sr", "2a", 0.0176, 0.3219, 0.0749], ["Al", "2a", 0.4681, 0.5225, 0.8949], ["Al", "2a", 0.4991, 0.6673, 0.25], ["Ge", "2a", 0.4644, 0.8097, 0.6082], ["O", "2a", 0.2101, 0.0236, 0.111], ["O", "2a", 0.2135, 0.3069, 0.3924], ["O", "2a", 0.3114, 0.7452, 0.4184], ["O", "2a", 0.3182, 0.335, 0.8236], ["O", "2a", 0.3187, 0.0051, 0.6519], ["O", "2a", 0.3237, 0.5744, 0.0874], ["O", "2a", 0.3295, 0.6747, 0.7572]], "relaxed_in": "r²SCAN", "starting_structure": "a guess, made by putting other elements into another crystal's structure, and relaxing or resizing it with learned potentials"}, "values": {"conductivity_W_per_m_K": 2.0, "conductivity_by_axis_W_per_m_K": {"a": 1.6, "b": 2.2, "c": 2.1}, "isotopically_pure_conductivity_W_per_m_K": 2.0, "conductivity_in_100_nm_grains_W_per_m_K": 1.6, "conductivity_by_axis_within_one_100_nm_grain_W_per_m_K": {"a": 1.3, "b": 1.9, "c": 1.8}, "frequency_below_which_heat_is_carried_in_100_nm_grains_cm-1": {"50%": 57, "90%": 341}, "percent_of_heat_by_the_lowest_three_branches_in_100_nm_grains": 66, "lattice_thermal_diffusivity_mm2_per_s": 0.74, "isochoric_heat_capacity_MJ_per_m3_K": 2.69, "heat_carriers": {"median_free_path_nm": 23, "median_speed_km_per_s": 3.1, "median_lifetime_ps": 7.3, "percent_of_heat_capacity_that_carries_half_the_heat": 0.27}, "frequency_below_which_heat_is_carried_cm-1": {"50%": 53, "90%": 286}, "percent_of_heat_by_frequency_cm-1": {"0 to 50": 49, "50 to 100": 29, "100 to 150": 6, "150 to 200": 3, "200 to 250": 1, "250 to 300": 1, "300 to 350": 2, "350 to 400": 2, "400 to 450": 1, "over 450": 4}, "percent_of_heat_by_branch": {"1": 21, "2": 36, "3": 18, "4": 3, "5": 1, "6": 1, "7 to 72": 21}, "modes_that_carry_the_most_heat": [{"branch": 2, "at": "q = (0, 1/5, 0)", "equivalent_wavevectors": 2, "frequency_cm-1": 33, "speed_km_per_s": 3.8, "lifetime_ps": 29, "percent_of_heat": 6.7}, {"branch": 2, "at": "q = (0, 0, 1/5)", "equivalent_wavevectors": 2, "frequency_cm-1": 33, "speed_km_per_s": 3.7, "lifetime_ps": 27, "percent_of_heat": 6.0}, {"branch": 3, "at": "q = (1/9, 0, 0)", "equivalent_wavevectors": 2, "frequency_cm-1": 42, "speed_km_per_s": 6.0, "lifetime_ps": 14, "percent_of_heat": 5.9}, {"branch": 3, "at": "q = (0, 1/5, 0)", "equivalent_wavevectors": 2, "frequency_cm-1": 54, "speed_km_per_s": 5.7, "lifetime_ps": 8.2, "percent_of_heat": 4.3}, {"branch": 1, "at": "q = (1/9, 1/5, 0)", "equivalent_wavevectors": 4, "frequency_cm-1": 39, "speed_km_per_s": 3.3, "lifetime_ps": 14, "percent_of_heat": 4.0}, {"branch": 2, "at": "q = (1/9, 1/5, 0)", "equivalent_wavevectors": 4, "frequency_cm-1": 40, "speed_km_per_s": 3.5, "lifetime_ps": 13, "percent_of_heat": 4.0}, {"branch": 3, "at": "q = (0, 0, 1/5)", "equivalent_wavevectors": 2, "frequency_cm-1": 53, "speed_km_per_s": 5.5, "lifetime_ps": 7.4, "percent_of_heat": 3.6}, {"branch": 2, "at": "q = (0, 1/5, 1/5)", "equivalent_wavevectors": 4, "frequency_cm-1": 41, "speed_km_per_s": 3.1, "lifetime_ps": 11, "percent_of_heat": 2.8}], "heat_capacity_weighted_anharmonic_linewidth_percent_of_frequency": 4.3, "cubic_forces_at_classical_thermal_displacements_percent_of_harmonic": 22, "four_phonon_percent_of_heat_carrying_phonons_scattering": 17, "tunnelling_percent_of_conductivity": 31}, "ground_state": {"method": "r²SCAN", "program": "dft", "energy_above_hull_meV_per_atom": 0, "magnetic_order": "none"}, "notes_on_the_results": {"notes": ["The conductivity would be 15% higher without four-phonon scattering, and unchanged in the relaxation-time approximation.", "Our own correction for the longest sound waves, which phono3py's mesh samples poorly, gives 15% of the conductivity.", "The grains' walls are taken to scatter every phonon. The conductivity in grains includes 0.62 W/(m K) of tunnelling, which was calculated again with the walls' scattering added to the modes' widths. The values by axis within one grain include tunnelling.", "Tunnelling isn't calculated again for the mean values without four-phonon scattering and with one isotope of each element, but is held at 0.62 W/(m K).", "By the fitted force constants, the lowest optical mode at Γ is 73 cm⁻¹, with 94% of its kinetic energy on Sr (61% on Sr2 and 33% on Sr1); and the lowest mode of the waves that double the cell, at q = (0, 0, 1/2), is 55 cm⁻¹, with 48% of its kinetic energy on Sr (32% on Sr1 and 17% on Sr2), 27% on O (10% on O5) and 20% on Ge. A mode can be low because its atoms are heavy, so these shares needn't show which atom is held most loosely.", "At 600 K its phonons are strongly damped. Heat then also shifts their frequencies, which is left out, and can change the value by a third or more.", "A separate calculation of its harmonic spectrum, by frozen waves, found no imaginary mode at its own wavevectors."]}, "run_times": {"this_property": ["Drawing of randomly displaced supercells: 4 s on 4 vCPUs (Intel Xeon).", "r²SCAN single point, 146 runs: from 7 s (72 atoms, 4 k-points) to 32 s (120 atoms, 2×2×2 k-mesh) on 16 vCPUs, summing to 31 min.", "r²SCAN DFPT permittivity and Born charges with their ground state (24 atoms, 24 k-points, further k-points of its own for the field's response): 33 s on 16 vCPUs (AMD EPYC).", "phono3py and FourPhonon, phonon Boltzmann transport with three-phonon scattering and randomly sampled four-phonon processes, after a fit of force constants to given forces (24 atoms, 225 three-phonon q-points): 25 min on 16 vCPUs (AMD EPYC).", "Together these used 15 vCPU-hours."]}}